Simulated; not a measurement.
{"formula": "KTlCuBr4", "space_group": "P-1", "property": "magnetic ordering temperature, exchange couplings and magnons", "method": {"name": "r²SCAN+U+rVV10 (U = 3 eV on Cu) fit to collinear orders' energies, with a classical Monte Carlo", "program": "The DFT code and UppASD 6.0.2", "known_error": "Our tests had too few crystals with such spins to give its error."}, "notes": ["These values belong to the calculated collinear order, which may well not be the real one, and another order would have others.", "The couplings are from the energies of collinear orders, with the relaxed crystal held. 18 runs were made, in cells of up to 56 atoms. The k-meshes have 12 to 24 points.", "Without a U, this fit gave KCuF₃ five times its measured temperature, so with spins on Cu its temperatures may be far too high.", "The model leaves out anisotropy, which can hold a collinear order against a small gain.", "The Curie–Weiss temperature is much rougher than an ordering temperature, and can have the wrong sign where couplings compete.", "A coupling's neighbours are the number of such pairs that an atom of its first site has, on average.", "With the same couplings, quantum spins S would have mean-field and Curie–Weiss temperatures (S + 1)/S times as large as these classical ones.", "With a U the couplings and magnons may still be too strong. Classical spins order too low, which can hide that in the temperature.", "The values leave out spin–orbit coupling.", "The remaining notes are on the crystal's structure and ground state.", "In our tests on five chlorides and bromides, the gap in r²SCAN with a U was up to 1.5 eV too narrow.", "r²SCAN+U+rVV10 can choose the wrong magnetic order, or give one to a crystal that really has none.", "Where Cu is beyond divalent, the gap and the moments can be false: r²SCAN with a U gave both to LaCuO₃, whose films are paramagnetic metals (Wang et al., arXiv:2504.07369, 2025).", "With a U, an order of the d orbitals can distort a crystal far more than it really does."], "caution": "Some of these results are doubtful; see the notes after them.", "structure": {"cell": {"a": 6.851, "b": 7.243, "c": 9.091, "alpha": 108.1, "beta": 91.92, "gamma": 90.09}, "sites": [["K", "2i", 0.236, 0.2252, 0.0434], ["Tl", "2i", 0.265, 0.3019, 0.5844], ["Cu", "2i", 0.2514, 0.7969, 0.214], ["Br", "2i", 0.0036, 0.978, 0.7107], ["Br", "2i", 0.214, 0.577, 0.3617], ["Br", "2i", 0.2633, 0.6193, 0.9409], ["Br", "2i", 0.4944, 0.9715, 0.7388]], "relaxed_in": "r²SCAN+U+rVV10 (U = 3 eV on Cu)", "starting_structure": "a calculated one from the Alexandria database"}, "values": {"neel_temperature_K": null, "mean_field_temperature_K": null, "curie_weiss_temperature_K": -119, "model_keeps_the_order": false, "magnon_bandwidth_meV": null, "mean_spins_with_what_they_induce_μB": {"Cu": 1.0}, "chief_couplings": [{"pair": "Cu–Cu", "distance_Å": 5.98, "neighbours": 1, "spins": "parallel", "J_meV": -0.15}, {"pair": "Cu–Cu", "distance_Å": 6.05, "neighbours": 1, "spins": "opposed", "J_meV": -0.11}, {"pair": "Cu–Cu", "distance_Å": 6.27, "neighbours": 1, "spins": "parallel", "J_meV": 0.1}, {"pair": "Cu–Cu", "distance_Å": 6.47, "neighbours": 1, "spins": "opposed", "J_meV": -0.8}, {"pair": "Cu–Cu", "distance_Å": 6.58, "neighbours": 1, "spins": "parallel", "J_meV": -0.17}, {"pair": "Cu–Cu", "distance_Å": 6.85, "neighbours": 2, "spins": "opposed", "J_meV": -14.9}, {"pair": "Cu–Cu", "distance_Å": 8.36, "neighbours": 1, "spins": "opposed", "J_meV": 0.28}, {"pair": "Cu–Cu", "distance_Å": 9.09, "neighbours": 2, "spins": "opposed", "J_meV": -0.08}]}, "ground_state": {"method": "r²SCAN+U+rVV10", "program": "dft", "energy_above_hull_meV_per_atom": 35, "magnetic_order": "antiferromagnetic"}, "notes_on_the_results": {"notes": ["They are fitted to E = −Σ J e·e over pairs of unit vectors, so a positive J favours parallel spins. There are 11 couplings, out to 9.1 Å, which take in those of longer bonds. Of the couplings, 3 are too small to tell from none, and taken as none. The fit misses the energies by 0.07 meV per spin, where those energies span 31 meV per spin.", "All of one atom's couplings add up to: Cu +30.4 meV. In such a sum each counts as positive where it favours this order. In the model, parallel spins lie 31 meV per spin above this order, with the structure held.", "Cooled in UppASD, the model ends in another collinear order, 0.42 meV per spin below this order. That gain is 2.7% of the cooled state's energy. In that state the Cu–Cu pairs at 5.98 Å that are parallel in this order have a mean cosine of −1.00, and the Cu–Cu pairs at 8.36 Å that are opposed in this order have a mean cosine of +1.00.", "In a classical Monte Carlo (UppASD) the cooled state orders at 34 K, against 121 K in mean field. Since that state isn't the collinear order that was calculated, neither of its temperatures is given as a value. In one direction the order has next to no stiffness, so the Monte Carlo's figure depends much on the shape of the sample that was simulated, and isn't given as a value.", "The remaining notes are on the crystal's structure and ground state.", "The crystal's relaxation began in space group P2_1/m with 14 atoms in the primitive cell, and didn't keep that symmetry.", "The ground state's band edges weren't searched for again with spin–orbit coupling, so its gap with that may be too wide."]}, "run_times": {"this_property": ["r²SCAN+U+rVV10 single point, 18 runs (spin-polarised): from 22 s (56 atoms, 12 k-points) to 2.0 min (28 atoms, 24 k-points) on 16 vCPUs, summing to 16 min.", "UppASD, classical Heisenberg Monte Carlo temperature scan with the model's ground state (4 spins and 20 couplings per cell, supercells of some thousands of spins): 46 s on 16 vCPUs (AMD EPYC).", "Together these used 4.3 vCPU-hours."]}}